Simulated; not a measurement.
{"formula": "AgZn2InS4", "space_group": "I-42m", "property": "point defect", "of": {"defect": "F on S's site"}, "method": {"name": "HSE06 supercell at one k-point, with the atoms held where r²SCAN left them after a search in PBEsol, and corrected for its size", "program": "VASP 6.6.1, with our DFT code for the band gap and the permittivities, and pydefect 0.10.1 for the correction"}, "notes": ["Charges from +1 to −1 were calculated, in a supercell of 48 atoms whose images lie 10.5 Å apart. There, at one mean-value k-point, away from Γ, VASP relaxed ten defect structures with PBEsol, and then, with r²SCAN, the best at each charge that the defect held. A relaxation stops, often at its first step in the second functional, once it is predicted to gain under 4 meV more in the first or 8 meV in the second, and that gain is counted. One that runs out of steps may have up to 50 meV left. The size correction (after Kumagai and Oba) uses a static permittivity of 9.1 to 9.3 by axis.", "Only the nearest neighbours are listed, so longer bonds may be left out.", "The remaining notes are on the crystal's structure and ground state.", "r²SCAN puts Cu's and Ag's filled d levels too high, so such a compound's gap is typically 0.6 to 1.1 eV too narrow, and can close."], "caution": "Some of these results are doubtful; see the notes after them.", "structure": {"cell": {"a": 5.588, "c": 11.236}, "sites": [["Ag", "2a", 0, 0, 0], ["Zn", "4d", 0, 0.5, 0.25], ["In", "2b", 0, 0, 0.5], ["S", "8i", 0.2455, 0.2455, 0.3637]], "relaxed_in": "r²SCAN", "starting_structure": "a calculated one, made by putting other elements into a structure from the Materials Project or the Crystallography Open Database and relaxing it with the learned potential PET-OMat"}, "values": {"host_band_gap_eV": 2.18, "stable_charges": null, "transition_levels": [{"charges": "+1/-1", "above_valence_band_eV": null, "below_conduction_band_eV": null}]}, "ground_state": {"method": "r²SCAN", "program": "our DFT code", "energy_above_hull_meV_per_atom": 18, "magnetic_order": "none"}, "notes_on_the_results": {"notes": ["VASP then ran HSE06 on four of the defect's structures and on the perfect cell, with the atoms held. Those are the states that were stable in r²SCAN or might become so, and the hybrid hasn't tested any other charge. The valence-band top is the perfect cell's highest level, moved by r²SCAN's step from its k-point to the true top, and the gap of 2.2 eV is HSE06's by our DFT code.", "As the Fermi level rises through the gap, the defect's charge seems to go from +1 to −1. (+1/−1) isn't settled: at a charge of 0, the study in r²SCAN, with self-interaction taken out, traps its electron, and the hybrid binds it less than that study does, and by under 0.6 eV if at all, on a structure from that study. Whatever that state's energy, the charges +1 and −1 cross 1.76 eV above the valence-band top and 0.42 eV below the conduction-band bottom, so the donor level is at least that deep. The charge of −1 may not be stable at all, since the state at a charge of 0 may lie lower.", "Counting from the valence-band top, the study from r²SCAN's energies, in the same gap, has (+1/−1) at 1.60 eV.", "At a charge of +1, it has 1 Zn at 2.06 Å and 1 In at 2.14 Å, where S had 2 Zn at 2.35 Å, 1 In at 2.47 Å and 1 Ag at 2.53 Å (of which 1 Ag is now 3.18 Å away and 1 Zn is now 3.59 Å away), and lies 0.7 Å off the site. At a charge of −1, it has 2 Zn at 2.02 Å, where S had 2 Zn at 2.35 Å, 1 In at 2.47 Å and 1 Ag at 2.53 Å (of which 1 Ag is now 3.03 Å away and 1 In is now 2.84 Å away), and lies 1.1 Å off the site, and one In atom has moved 0.7 Å towards the defect's site.", "These further numbers aren't settled. A state at a charge of 0 isn't counted, since a carrier is bound less than in r²SCAN with its self-interaction taken out. If it is counted, then by HSE06's own states, at +1, 0 and −1, the metastable (+1/0) lies 0.15 eV below the conduction-band bottom."], "on_the_method": {"known_error": "Twenty donors' levels were 0.13 eV from measured ones on average, but the eight deeper than 0.1 eV were 0.3 off and the worst 1.2."}}, "run_times": {"this_property": ["Our DFT code, r²SCAN single point (8 atoms, 75 k-points): 9 s on 4 vCPUs (AMD EPYC).", "Our DFT code, HSE06 single point (8 atoms, 75 k-points): 25 s on 16 vCPUs (AMD EPYC).", "Our DFT code, r²SCAN single point with band energies (8 atoms, 147 k-points, bands at 4 k-points): 10 s on 4 vCPUs (AMD EPYC).", "Our DFT code, r²SCAN DFPT Γ-point phonons, permittivity and Born charges with their ground state (8 atoms, 5×5×5 k-mesh, 7×7×7 k-mesh for the density and further k-points of its own for the field's response): 28 s on 16 vCPUs (AMD EPYC).", "pydefect, finite-size charge corrections, 19 runs: 2 to 4 s each on 4 vCPUs, summing to 52 s.", "Its runs, timed or not, include those on the perfect crystal, and the semilocal search for the defect's structures."]}}